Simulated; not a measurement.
{"formula": "BaGeTeO6", "space_group": "P312", "property": "point defect", "of": {"defect": "Sb on Ge's site"}, "method": {"name": "r²SCAN supercell at one k-point, searched from several starting structures in PBEsol, corrected for its size, and set against HSE06's band edges", "program": "VASP 6.6.1, with our DFT code for the band edges and the permittivity, and pydefect 0.10.1 for the correction"}, "notes": ["Charges from +1 to −1 were calculated, in a supercell of 72 atoms whose images lie 10.2 Å apart. There, at one mean-value k-point, away from Γ, VASP relaxed ten defect structures with PBEsol, and then, with r²SCAN, the best at each charge that the defect held. A relaxation stops, often at its first step in the second functional, once it is predicted to gain under 4 meV more in the first or 8 meV in the second, and that gain is counted. One that runs out of steps may have up to 50 meV left. The size correction (after Kumagai and Oba) uses a static permittivity of 7.8 to 10.6 by axis.", "The remaining notes are on the crystal's structure and ground state.", "The gap in r²SCAN is typically 20 to 30% too narrow, by our tests."], "caution": "Some of these results are doubtful; see the notes after them.", "values": {"host_band_gap_eV": 5.03, "stable_charges": [1, 0], "further_charges_may_be_stable": true, "transition_levels": [{"charges": "+1/0", "above_valence_band_eV": null, "below_conduction_band_eV": null}], "formation_energy_with_fermi_level_at_valence_band_top_eV": {"+1": -2.82, "0": null, "-1": 6.21}, "formation_energy_with_fermi_level_in_mid_gap_eV": -0.3, "growth_for_these_energies": {"favours_the_defect": "most", "chemical_potentials_from_elements_at_0_K_eV": {"Sb": -3.01, "Ge": -3.75}, "in_equilibrium_with": ["solid BaSb₂O₆ from the Materials Project", "solid BaTe₂O₆ from the Materials Project"]}, "unpaired_electrons": {"+1": 0, "0": 1}}, "structure": {"cell": {"a": 5.11, "c": 5.848}, "sites": [["Ba", "1a", 0, 0, 0], ["Ge", "1d", "1/3", "2/3", 0.5], ["Te", "1f", "2/3", "1/3", 0.5], ["O", "6l", 0.0039, 0.3885, 0.6856]], "relaxed_in": "r²SCAN", "starting_structure": "a calculated one, made by putting other elements into a structure from the Materials Project or the Crystallography Open Database and relaxing it with the learned potential PET-OMat"}, "ground_state": {"method": "r²SCAN", "program": "our DFT code", "energy_above_hull_meV_per_atom": 0, "magnetic_order": "none"}, "notes_on_the_results": {"notes": ["Aligned by the mean electrostatic potential, HSE06's valence-band top lies 0.80 eV below r²SCAN's, and its conduction-band bottom 0.33 eV above r²SCAN's, whose gap is 3.89 eV with the supercell's settings. These values leave out spin–orbit coupling, which hardly changes the ground state's gap. Unless it is said below, a deep level stays put while those edges move, so its depth changes by that edge's shift.", "It isn't known whether the defect can turn negative.", "At a charge of +1, it has 6 O at 1.98 Å, where Ge had 6 O at 1.91 Å. At a charge of 0 the defect has the localised electron. 27% of its orbital is on one Te, with 65% in all on six O nearby. The Te's 6 bonds to O, of 1.91 to 1.96 Å, lengthen by between 0.07 and 0.17 Å.", "At a charge of −1 it or the atoms near it can rearrange, but the best such structure that was found misses being stable by 0.20 eV where it comes nearest: it has 6 O at 1.93 to 2.03 Å, where Ge had 6 O at 1.91 Å.", "The following capture's numbers are only for information, and aren't settled, since the energy of one of its two charges isn't. At a charge of 0 the defect can capture a hole from the valence-band top, which frees 3.80 eV. The atoms then move, by 2.0 amu^½ Å in mass-weighted distance, and give 1.50 eV to phonons, so the emission peaks at 2.31 eV. Of that relaxation, 0.37 eV is the correction for the cell's size, mostly for the ions' polarisation beyond it. The motion and its forces are only those within the cell. By the forces that set off that motion, the phonons' mean energy is 67 meV, and so the Huang–Rhys factor is 22. That makes the band 0.74 eV wide at half its height in the cold, and 0.80 eV at 300 K. The two states' parabolas cross 0.89 eV up, which is the classical barrier to capture without light. Any error in HSE06's gap passes into these energies.", "At a charge of 0 the electron is loosely trapped. In our tests such ones came out up to 1.1 eV deeper than in HSE06, so that charge's energy and levels aren't settled.", "These numbers aren't settled, and are only for information. With the Fermi level at the valence-band top, the formation energy came out at 0.98 eV at a charge of 0. A localised carrier's energy is from an orbital of the distorted cell without it, and moves with its band edge from r²SCAN to HSE06. Counted from the valence-band top, the runs put the level (+1/0) at 3.80 eV.", "O₂ is taken as no richer than at 1000 K and 1 bar, and all else is at 0 K. With the Fermi level less than 2.82 eV above the valence-band top its energy is below zero, so it would form until it had pushed the Fermi level back.", "Only the nearest neighbours are listed, so longer bonds may be left out. HSE06 often makes so wide a gap too narrow, by a few tenths of an eV or, in the widest, by over 2 eV, so levels may lie further from one edge or both than is given, and one just inside the true gap may be missed. The edges' error also passes into the formation energies of charged states, and of those with a shallow or localised carrier.", "Another form of this crystal is 3 meV per atom lower, so this one may be unstable to a distortion that this supercell can't hold."], "on_the_method": {"known_error": "Twenty donors' levels were 0.15 eV from measured ones on average, but the seven deeper than 0.1 eV were 0.4 off and the worst 1.4; formation energies were 0.5 eV off for Schottky and Frenkel pairs, nearly all in halides, and a like calculation of neutral oxygen vacancies was 0.8 eV off."}}, "run_times": {"this_property": ["Our DFT code, r²SCAN single point (9 atoms, 81 k-points): 8 s on 4 vCPUs (Intel Xeon).", "Our DFT code, HSE06 single point with band energies (9 atoms, 4×4×4 k-mesh, bands at 1 k-point): 23 s on 16 vCPUs (AMD EPYC).", "Our DFT code, r²SCAN single point with band energies (9 atoms, 180 k-points, bands at 4 k-points): 15 s on 4 vCPUs (AMD EPYC).", "Our DFT code, r²SCAN DFPT Γ-point phonons, permittivity and Born charges with their ground state (9 atoms, 81 k-points, further k-points of its own for the field's response): 20 s on 16 vCPUs (AMD EPYC).", "pydefect, finite-size charge corrections, 14 runs: 1 to 3 s each on 4 vCPUs, summing to 37 s.", "Its runs, timed or not, include those on the perfect crystal, and any on an element, but not those behind its hull of competing phases."]}}